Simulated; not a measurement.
{"formula": "LaCuSnS3", "space_group": "Cmcm", "property": "effective masses", "method": {"name": "r²SCAN without spin–orbit coupling or phonons, as the bare bands' conductivity masses, averaged over each edge's carriers at 300 K", "program": "The DFT code and BoltzTraP2 26.3.1", "known_error": "In our tests against HSE06 with spin–orbit coupling, r²SCAN's mean masses were 8% off for the electrons of 12 semiconductors and 13% off for the holes of nine, which were mostly too light."}, "notes": ["A carrier's mass is the harmonic mean over directions.", "The distance to the next band is the least at one k-point, among the states within 0.1 eV of the edge.", "Coordinates of k are in the reciprocal axes of the conventional cell.", "The remaining notes are on the crystal's structure and ground state.", "r²SCAN puts Cu's and Ag's filled d levels too high, so such a compound's gap is typically 0.6 to 1.1 eV too narrow, and can close."], "values": {"electron_mass_mₑ": 1.1, "electron_masses_by_direction_mₑ": {"along a": 0.5, "along c": 2.0, "along b": 2.9}, "electron_density_of_states_mass_mₑ": 1.9, "effective_density_of_conduction_states_at_300_K_per_cm3": 6.6e+19, "conduction_bottom_at": "near k = (0, 0.83, 0)", "distance_to_the_next_conduction_band_eV": 0.07, "hole_mass_mₑ": 1.1, "hole_masses_by_direction_mₑ": {"along b": 0.78, "along a": 0.95, "along c": 3.1}, "hole_density_of_states_mass_mₑ": 1.1, "effective_density_of_valence_states_at_300_K_per_cm3": 2.8e+19, "valence_top_at": "Γ", "distance_to_the_next_valence_band_eV": 0.04}, "structure": {"cell": {"a": 3.992, "b": 12.799, "c": 10.909}, "sites": [["La", "4a", 0, 0, 0], ["Cu", "4c", 0, 0.4721, 0.25], ["Sn", "4c", 0, 0.7604, 0.25], ["S", "4c", 0, 0.0769, 0.25], ["S", "8f", 0, 0.3564, 0.0862]], "relaxed_in": "r²SCAN", "starting_structure": "a calculated one from the Open Quantum Materials Database"}, "ground_state": {"method": "r²SCAN", "program": "dft", "energy_above_hull_meV_per_atom": 112, "magnetic_order": "none"}, "run_times": {"this_property": ["r²SCAN single point with band energies, 3 runs (12 atoms, 48 k-points): from 14 s (bands at 1 k-point) to 30 s (bands at 56 k-points) on 4 vCPUs (Intel Xeon), summing to 70 s.", "r²SCAN single point with band energies, 4 runs (12 atoms, 48 k-points): from 18 s (bands at 216 k-points) to 41 s (bands at 320 k-points) on 16 vCPUs (Intel Xeon), summing to 1.7 min.", "BoltzTraP2, band interpolation and Boltzmann transport (12 atoms, 6 bands, 535 irreducible k-points): 17 s on 4 vCPUs (AMD EPYC).", "Together these used 33 vCPU-minutes."]}}